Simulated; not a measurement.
{"formula": "Ca2Ru2Si2B", "space_group": "C2/m", "property": "orbital make-up of the electronic states", "method": {"name": "r²SCAN, with Löwdin's projections of the states", "program": "our DFT code", "known_error": "In our tests on 61 crystals, our DFT code and VASP agreed within 0.05 eV on a centre and 1 point on a share nine times in ten, but another choice of orbitals often changes a share by 10 to 60% of itself, and typically moves a centre by 0.1 eV, or by 0.3 for an early metal's d and 0.7 for a metal's p."}, "notes": ["Our DFT code projects the states on free atoms' orbitals, made orthogonal by Löwdin's method, and our own script averages over energy, so counts and shares are approximate.", "A shell's centre is the mean energy of the middle 80% of its filled states, over all its element's atoms, and its marks are the means around their 10% and 90% points. Its count includes its share of the bonds, so a formally empty shell has one too.", "Energies are from the Fermi level, and states are counted down to −12 eV, or −17 for Si 3p and B 2p. A shell may have gaps between its marks, so its centre is a mean and needn't be a level. Weight in a distant band can pull a mark far out, and the centre too.", "Densities of states are of both spins, and are converged to about 5%, except beside narrow peaks and in dips. Those at the Fermi level are averaged over about 0.1 eV, so beside a steep edge they take in its tail.", "The rest of the states lies in shells that aren't named, such as most elements' outer s, or in no orbital, as between the atoms. Most metals' empty p shells aren't projected on, so their neighbours' counts and shares take in part of that weight.", "The empty d shell of Ca is projected on for the shares, and not for the counts.", "The d shell of Ca is wide enough to take in part of the neighbours' states, so its weight at the Fermi level can be too high."], "structure": {"cell": {"a": 10.861, "b": 4.197, "c": 7.192, "beta": 130.59}, "sites": [["Ca", "4i", 0.4303, 0, 0.1681], ["Ru", "4i", 0.2115, 0, 0.3237], ["Si", "4i", 0.159, 0, 0.5981], ["B", "2a", 0, 0, 0]], "relaxed_in": "r²SCAN", "starting_structure": "a calculated one from the Alexandria database"}, "values": {"filled_shells": {"Ru 4d": {"electrons_per_atom": 7.6, "centre_eV": -2.73, "lower_mark_eV": -5.0, "upper_mark_eV": -1.0}, "Si 3p": {"electrons_per_atom": 3.1, "centre_eV": -2.92, "lower_mark_eV": -5.1, "upper_mark_eV": -0.8}, "B 2p": {"electrons_per_atom": 2.4, "centre_eV": -2.83, "lower_mark_eV": -4.3, "upper_mark_eV": -1.0}}, "states_at_the_fermi_level_per_eV_per_atom": 0.31, "mean_states_per_eV_per_atom_in_ranges_from_the_fermi_level": {"−1.5 to 0 eV": 0.54, "−0.3 to 0 eV": 0.4, "0 to 0.3 eV": 0.31, "0 to 1.5 eV": 0.36}, "shares_at_the_fermi_level_percent": {"Ru 4d": 42, "Ca 3d": 20, "Si 3p": 18, "B 2p": 6, "the rest": 14}, "states_at_the_fermi_level_per_eV_per_atom_of_its_element": {"Ca 3d": 0.23, "Ru 4d": 0.46, "Si 3p": 0.2, "B 2p": 0.13}}, "ground_state": {"method": "r²SCAN", "program": "our DFT code", "energy_above_hull_meV_per_atom": 31, "magnetic_order": "none"}, "notes_on_the_results": {"notes": ["Within 1.5 eV of the Fermi level the density of states, per eV and atom and averaged over about 0.1 eV, is highest (0.82) at −1.10 eV. Within 1.5 eV of the Fermi level it is lowest (0.28) at +0.80 eV."]}, "run_times": {"this_property": ["Our DFT code, r²SCAN single point with density of states, 2 runs (7 atoms, 10×10×10 k-mesh, 18×18×18 k-mesh for the density of states): 38 to 40 s each on 16 vCPUs (AMD EPYC).", "Of these, the runs added for the analysis of the shells (methods run: r²SCAN) used 10 vCPU-minutes.", "Of these, the runs added for the analysis of the Fermi level (methods run: r²SCAN) used 11 vCPU-minutes.", "A calculation may also rest on runs that weren't added for it."]}}